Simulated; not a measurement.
{"formula": "TlGaBr3", "space_group": "P2_1/c", "property": "orbital make-up of the electronic states", "method": {"name": "r²SCAN+rVV10, with Löwdin's projections of the states", "program": "our DFT code", "known_error": "In our tests on 61 crystals, our DFT code and VASP agreed within 0.05 eV on a centre and 1 point on a share nine times in ten, but another choice of orbitals often changes a share by 10 to 60% of itself, and typically moves a centre by 0.1 eV, or by 0.3 for an early metal's d and 0.7 for a metal's p."}, "notes": ["Our DFT code projects the states on free atoms' orbitals, made orthogonal by Löwdin's method, and our own script averages over energy, so counts and shares are approximate.", "A shell's centre is the mean energy of the middle 80% of its filled states, over all its element's atoms, and its marks are the means around their 10% and 90% points. Its count includes its share of the bonds, so a formally empty shell has one too.", "Energies are from the valence-band top, and states are counted down to −17 eV. A shell may have gaps between its marks, so its centre is a mean and needn't be a level. Weight in a distant band can pull a mark far out, and the centre too.", "The shares of the highest filled and the lowest empty state are means over any states that are degenerate with them. Those within 0.3 eV can differ, since a flatter band nearby can outweigh that state.", "The rest of the states lies in shells that aren't named, such as most elements' outer s, or in no orbital, as between the atoms.", "These states are calculated without spin–orbit coupling, which would split Br 4p and Tl 6p.", "The remaining notes are on the crystal's structure and ground state.", "Without spin–orbit coupling, the gap in r²SCAN+rVV10 of a halide of Tl or Pb is typically about 10% too narrow.", "With spin–orbit coupling a gap in r²SCAN+rVV10 is usually too narrow, so it needn't be nearer the real one than the gap without."], "structure": {"cell": {"a": 7.187, "b": 8.685, "c": 12.36, "beta": 122.38}, "sites": [["Tl", "4e", 0.1925, 0.1316, 0.2472], ["Ga", "4e", 0.1341, 0.5959, 0.0612], ["Br", "4e", 0.0535, 0.1791, 0.9291], ["Br", "4e", 0.325, 0.6882, 0.9651], ["Br", "4e", 0.3932, 0.5085, 0.2732]], "relaxed_in": "r²SCAN+rVV10", "starting_structure": "a calculated one from the Alexandria database"}, "values": {"filled_shells": {"Tl 6s": {"electrons_per_atom": 2.0, "centre_eV": -3.67, "lower_mark_eV": -4.9, "upper_mark_eV": -0.9}, "Tl 6p": {"electrons_per_atom": 0.8, "centre_eV": null, "lower_mark_eV": null, "upper_mark_eV": -1.4}, "Ga 4s": {"electrons_per_atom": 1.1, "centre_eV": -6.22, "lower_mark_eV": -12.8, "upper_mark_eV": -1.7}, "Ga 4p": {"electrons_per_atom": 1.7, "centre_eV": null, "lower_mark_eV": null, "upper_mark_eV": -0.8}, "Br 4p": {"electrons_per_atom": 5.3, "centre_eV": -2.05, "lower_mark_eV": -4.1, "upper_mark_eV": -0.9}}, "shares_within_0.3_eV_of_the_valence_band_top_percent": {"Br 4p": 64, "Ga 4p": 18, "Ga 4s": 10, "Tl 6s": 4, "Tl 6p": 2, "the rest": 2}, "shares_within_0.3_eV_of_the_conduction_band_bottom_percent": {"Ga 4s": 33, "Br 4p": 27, "Tl 6p": 23, "Ga 4p": 6, "the rest": 10}, "shares_of_the_highest_filled_state_percent": {"Br 4p": 65, "Ga 4p": 17, "Ga 4s": 9, "Tl 6s": 5, "Tl 6p": 2, "the rest": 2}, "shares_of_the_lowest_empty_state_percent": {"Tl 6p": 42, "Ga 4s": 25, "Br 4p": 20, "Ga 4p": 4, "the rest": 10}}, "ground_state": {"method": "r²SCAN+rVV10", "program": "our DFT code", "energy_above_hull_meV_per_atom": 0, "magnetic_order": "none"}, "notes_on_the_results": {"notes": ["Part of Tl 6p lies far down, among the s bands, which pull its lower mark down to −14.7 eV, and can pull its centre too, which comes out at −4.17 eV, so neither is given as a value.", "Part of Ga 4p lies far down, among the s bands, which pull its lower mark down to −14.6 eV, and can pull its centre too, which comes out at −5.04 eV, so neither is given as a value."]}, "run_times": {"this_property": ["Our DFT code, r²SCAN+rVV10 single point with density of states (20 atoms, 36 k-points, 336-point k-mesh for the density of states): 34 s on 16 vCPUs (AMD EPYC)."]}}